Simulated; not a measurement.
{"series": "Responses to fields and strains: Hf0.5Zr0.5O2 with 2n Ga on cation sites and n anion vacancies, in a cell of 32 formula units, as a (111) film at -2% strain", "what_changes": "the number n", "about": "These values are gathered from the members' own records, and the series may have further members that aren't given here. A pair of members is compared in the methods that have both. The methods disagree on it if two put it in opposite orders, each by more than any stated margin, and it's otherwise too close to tell if one is within that margin. Signs are counted likewise. A percentage is null where the mean size is within the margin. Agreement between methods doesn't show that they're right.", "quantities": [{"quantity": "the tetragonal phase's static permittivity normal to the film, with its fourfold axis at about 55° to the film's normal", "methods_and_checks": ["DFT, for one domain at 0 K, from structures that the learned potential PET-MAD proposed. Each functional has its own relaxations. Against measurements, the static permittivity of stress-free cells in r²SCAN+rVV10 had errors of −31 to +145% (8 values) in HfO2 and its alloys and −11 to +27% (6 values) in ZrO2 and its alloys."], "members": [{"member": "n = 0 (Hf16Zr16O64)", "note": "In every method the tetragonal cell has distorted with the cell's own period, and only 0% of the Hf and Zr that could have eight bonds keep them. That can halve its permittivity.", "r²SCAN+rVV10": 19.4, "r²SCAN": 19.0, "PBEsol": 19.4, "LDA": 20.4}, {"member": "n = 1 (Hf15Zr15Ga2O63)", "note": "In every method the tetragonal cell has distorted with the cell's own period, and only 27 to 50% of the Hf and Zr that could have eight bonds keep them. That can halve its permittivity. In r²SCAN+rVV10 the tetragonal cell would deform if it were wholly free, so its permittivity is only that of a held cell. The other methods weren't tested for that.", "r²SCAN+rVV10": 39.9, "r²SCAN": 24.0, "PBEsol": 25.2, "LDA": 44.2}, {"member": "n = 2 (Hf14Zr14Ga4O62)", "note": "In every method the tetragonal cell has distorted with the cell's own period, and only 38% of the Hf and Zr that could have eight bonds keep them. That can halve its permittivity. The tetragonal phase's ions don't respond linearly to fields of ±1 MV/cm in r²SCAN+rVV10, so its linear values may hold only for much smaller ones.", "r²SCAN+rVV10": 28.0, "r²SCAN": 25.5, "PBEsol": 26.5, "LDA": 26.4}], "agreement": {"margin": 0.3, "all methods": {"on_each_member's_sign": {"agree": 3, "disagree": 0}, "on_each_pair's_order": {"agree": 2, "disagree": 1}}, "r²SCAN against r²SCAN+rVV10": {"on_each_member's_sign": {"agree": 3, "disagree": 0}, "on_each_pair's_order": {"agree": 2, "disagree": 1}, "mean_difference": -6.27, "mean_absolute_difference_as_percent_of_the_mean_size": 21.5, "mean_absolute_difference_in_changes_between_members_as_percent_of_their_mean_size": 75.6}, "PBEsol against r²SCAN+rVV10": {"on_each_member's_sign": {"agree": 3, "disagree": 0}, "on_each_pair's_order": {"agree": 2, "disagree": 1}, "mean_difference": -5.4, "mean_absolute_difference_as_percent_of_the_mean_size": 18.6, "mean_absolute_difference_in_changes_between_members_as_percent_of_their_mean_size": 71.7}, "LDA against r²SCAN+rVV10": {"on_each_member's_sign": {"agree": 3, "disagree": 0}, "on_each_pair's_order": {"agree": 3, "disagree": 0}, "mean_difference": 1.23, "mean_absolute_difference_as_percent_of_the_mean_size": 7.9, "mean_absolute_difference_in_changes_between_members_as_percent_of_their_mean_size": 28.8}}}, {"quantity": "the monoclinic phase's static permittivity normal to the film, with its long axis (when stress-free) at about 55° to the film's normal, its twofold axis at about 55° to the film's normal and the normal within its acute angle", "methods_and_checks": ["DFT, for one domain at 0 K, from structures that the learned potential PET-MAD proposed. Each functional has its own relaxations. Against measurements, the static permittivity of stress-free cells in r²SCAN+rVV10 had errors of −31 to +145% (8 values) in HfO2 and its alloys and −11 to +27% (6 values) in ZrO2 and its alloys."], "members": [{"member": "n = 0 (Hf16Zr16O64)", "note": "In every method the monoclinic cell lies 35 to 40% of the way from the pure phase to the tetragonal phase, so its permittivity can be far from an undistorted one's.", "r²SCAN+rVV10": 20.2, "r²SCAN": 20.4, "PBEsol": 20.9, "LDA": 20.4}, {"member": "n = 1 (Hf15Zr15Ga2O63)", "note": "In every method the monoclinic cell lies 35 to 42% of the way from the pure phase to the tetragonal phase, so its permittivity can be far from an undistorted one's.", "r²SCAN+rVV10": 20.0, "r²SCAN": 19.5, "PBEsol": 20.3}, {"member": "n = 2 (Hf14Zr14Ga4O62)", "note": "In r²SCAN+rVV10 and LDA the monoclinic cell lies 25% of the way from the pure phase to the polar phase, so its permittivity can be far from an undistorted one's.", "r²SCAN+rVV10": 20.2, "r²SCAN": 20.4, "PBEsol": 20.9, "LDA": 20.2}], "agreement": {"margin": 0.2, "all methods": {"on_each_member's_sign": {"agree": 3, "disagree": 0}, "on_each_pair's_order": {"agree": 0, "disagree": 0, "too_close_to_tell": 3}}, "r²SCAN against r²SCAN+rVV10": {"on_each_member's_sign": {"agree": 3, "disagree": 0}, "on_each_pair's_order": {"agree": 0, "disagree": 0, "too_close_to_tell": 3}, "mean_difference": -0.0333, "mean_absolute_difference_as_percent_of_the_mean_size": 1.5, "mean_absolute_difference_in_changes_between_members_as_percent_of_their_mean_size": null}, "PBEsol against r²SCAN+rVV10": {"on_each_member's_sign": {"agree": 3, "disagree": 0}, "on_each_pair's_order": {"agree": 0, "disagree": 0, "too_close_to_tell": 3}, "mean_difference": 0.567, "mean_absolute_difference_as_percent_of_the_mean_size": 2.8, "mean_absolute_difference_in_changes_between_members_as_percent_of_their_mean_size": null}, "LDA against r²SCAN+rVV10": {"on_each_member's_sign": {"agree": 2, "disagree": 0}, "on_each_pair's_order": {"agree": 0, "disagree": 0, "too_close_to_tell": 1}, "mean_difference": 0.1, "mean_absolute_difference_as_percent_of_the_mean_size": 0.5, "mean_absolute_difference_in_changes_between_members_as_percent_of_their_mean_size": null}}}]}